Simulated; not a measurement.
{"series": "Responses to fields and strains: Hf0.5Zr0.5O2 with 4 Al on cation sites and 2 anion vacancies, in a cell of 32 formula units, as a (001) film", "what_changes": "the strain", "about": "These values are gathered from the members' own records, and the series may have further members that aren't given here. A pair of members is compared in the methods that have both. The methods disagree on it if two put it in opposite orders, each by more than any stated margin, and it's otherwise too close to tell if one is within that margin. Signs are counted likewise. A percentage is null where the mean size is within the margin. Agreement between methods doesn't show that they're right.", "quantities": [{"quantity": "the monoclinic phase's static permittivity normal to the film, with its long axis (when stress-free) along the film's normal and its twofold axis in the film's plane", "methods_and_checks": ["DFT, for one domain at 0 K, from structures that the learned potential PET-MAD proposed. Each functional has its own relaxations. Against measurements, the static permittivity of stress-free cells in r²SCAN+rVV10 had errors of −31 to +145% (8 values) in HfO2 and its alloys and −11 to +27% (6 values) in ZrO2 and its alloys."], "members": [{"member": "-2%", "r²SCAN+rVV10": 15.4, "PBEsol": 15.9}, {"member": "0%", "r²SCAN+rVV10": 15.5, "PBEsol": 16.2}], "agreement": {"margin": 0.2, "PBEsol against r²SCAN+rVV10": {"on_each_member's_sign": {"agree": 2, "disagree": 0}, "on_each_pair's_order": {"agree": 0, "disagree": 0, "too_close_to_tell": 1}, "mean_difference": 0.6, "mean_absolute_difference_as_percent_of_the_mean_size": 3.9, "mean_absolute_difference_in_changes_between_members_as_percent_of_their_mean_size": null}}}, {"quantity": "the tetragonal phase's static permittivity normal to the film, with its fourfold axis in the film's plane", "methods_and_checks": ["DFT, for one domain at 0 K, from structures that the learned potential PET-MAD proposed. Each functional has its own relaxations. Against measurements, the static permittivity of stress-free cells in r²SCAN+rVV10 had errors of −31 to +145% (8 values) in HfO2 and its alloys and −11 to +27% (6 values) in ZrO2 and its alloys."], "members": [{"member": "0%", "note": "In every method the tetragonal cell has distorted with the cell's own period, and only 38% of the Hf and Zr that could have eight bonds keep them. That can halve its permittivity.", "r²SCAN+rVV10": 28.6, "PBEsol": 31.0}, {"member": "2%", "note": "In every method the tetragonal cell has distorted with the cell's own period, and only 48% of the Hf and Zr that could have eight bonds keep them. That can halve its permittivity.", "r²SCAN+rVV10": 28.0, "PBEsol": 29.3}], "agreement": {"margin": 0.3, "PBEsol against r²SCAN+rVV10": {"on_each_member's_sign": {"agree": 2, "disagree": 0}, "on_each_pair's_order": {"agree": 1, "disagree": 0}, "mean_difference": 1.85, "mean_absolute_difference_as_percent_of_the_mean_size": 6.5, "mean_absolute_difference_in_changes_between_members_as_percent_of_their_mean_size": 183.3}}}]}